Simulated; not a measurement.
{"material": "amorphous Al₆₅Si₃₅ oxide", "nominal_atomic_percent": {"Al": 24.3, "O": 62.62, "Si": 13.08}, "how_its_cells_were_made": "The learned potential PET-MAD-S 1.6 cooled 6 melts of about 99 atoms (starting temperature 3600 to 4100 K) at 80 to 91 K/ps, with its pressure corrected to DFT's, to 45% of their starting temperature, and then to 300 K in a few ps. VASP, in r²SCAN+rVV10 without spin, then relaxed each glass's atoms and volume at 0 K. Springs kept the hot anions from pairing. So fast a quench leaves more disorder than a real glass has, and the composition may really crystallise or unmix.", "cell": "Number 4 of 6. One cell's values scatter about the glass's.", "atoms_in_the_cell": {"Al": 24, "O": 62, "Si": 13}, "structure": {"method": "A learned potential's quench, last relaxed in r²SCAN+rVV10 by our DFT code.", "cubic_cell_side_angstrom": 10.55, "positions_angstrom": {"Al": [[7.62, 6.11, 0.2], [1.22, 2.79, 5.72], [8.96, 9.1, 0.21], [4.13, 10.14, 9.27], [5.81, 7.57, 2.57], [0.77, 9.71, 1.27], [9.72, 0.97, 4.56], [1.57, 3.67, 8.41], [6.18, 3.98, 6.79], [1.1, 9.11, 8.82], [3.47, 8.5, 6.46], [7.03, 0.25, 2.4], [5.95, 9.22, 6.94], [1.8, 1.28, 2.79], [4.05, 3.45, 4.56], [3.05, 6.56, 8.44], [10.1, 10.01, 6.74], [9.49, 7.24, 8.63], [1.78, 1.21, 8.56], [5.16, 6.36, 5.55], [6.09, 5.03, 2.83], [7.68, 1.66, 7.16], [4.78, 2.51, 1.66], [10.32, 6.63, 4.33]], "O": [[4.38, 9.66, 7.6], [10.47, 9.71, 10.18], [6.54, 5.81, 6.74], [6.44, 1.58, 1.26], [7.5, 4.16, 3.13], [6.72, 5.76, 9.35], [8.5, 7.56, 10.12], [4.84, 3.79, 2.96], [9.67, 8.84, 1.86], [0.66, 1.02, 1.34], [8.91, 5.12, 0.75], [7.51, 1.18, 8.88], [1.54, 10.07, 2.93], [0.97, 7.72, 3.74], [8.63, 10.54, 3.42], [9.95, 5.1, 3.26], [2.35, 4.08, 5.04], [6.44, 0.24, 6.34], [8.01, 3.47, 7.45], [4.18, 7.72, 2.07], [6.9, 8.15, 7.95], [9.26, 5.73, 7.92], [9.82, 8.61, 7.66], [2.59, 9.36, 5.26], [6.69, 2.51, 5.78], [0.67, 6.03, 5.68], [3.32, 1.8, 2.28], [0.27, 3.43, 1.4], [8.78, 4.94, 5.42], [6.05, 0.74, 3.72], [0.87, 10.51, 7.67], [5.76, 6.4, 3.88], [4.9, 1.1, 9.6], [2.39, 5.13, 7.52], [0.0, 9.86, 5.0], [0.54, 7.31, 9.48], [7.04, 8.88, 2.65], [9.22, 2.59, 4.2], [1.99, 8.58, 0.83], [1.1, 4.81, 9.66], [4.94, 4.53, 5.57], [0.48, 2.22, 9.43], [3.3, 6.63, 5.64], [4.25, 1.84, 5.18], [4.5, 8.78, 10.29], [2.41, 10.37, 9.47], [8.88, 7.67, 4.17], [7.72, 10.28, 0.59], [2.92, 6.58, 10.29], [5.28, 3.31, 8.11], [4.88, 3.44, 0.21], [0.08, 3.69, 6.84], [1.97, 2.28, 7.16], [0.77, 6.05, 1.37], [8.87, 2.03, 0.41], [9.08, 0.86, 6.3], [0.96, 1.71, 4.34], [5.19, 8.17, 5.76], [6.51, 6.26, 1.55], [2.31, 8.04, 7.83], [2.89, 2.69, 9.27], [4.66, 6.75, 8.05]], "Si": [[2.16, 5.53, 5.91], [10.48, 2.18, 0.39], [8.77, 4.08, 4.04], [10.21, 4.9, 1.61], [4.53, 2.68, 9.38], [1.37, 9.16, 4.28], [1.27, 6.19, 10.4], [8.66, 8.88, 3.16], [6.27, 6.66, 8.13], [5.76, 1.27, 5.19], [7.51, 1.25, 10.48], [9.19, 4.48, 6.96], [3.47, 8.01, 0.68]]}}, "density": {"method": "The volume that VASP's r²SCAN+rVV10 gave after the learned potential's quench.", "known_error": "It was 4% from the measured density (root mean square) in 45 oxide glasses and dense films.", "g_per_cm3": 2.83}, "thermal_conductivity": {"method": "Calculated by the harmonic theory of Allen and Feldman, in r²SCAN+rVV10 without spin, by our plane-wave PAW DFT code. That relaxed the cell's atoms again at its volume, to 0.003 eV/Å, and found its force constants by perturbation theory, at 500 eV and Γ. They were interpolated to 4×4×4 wavevectors, with the long-ranged forces of the Born charges. A mode's diffusivity sums its couplings to the others by the heat flux, and we gave that sum's delta function a Gaussian's standard deviation of 1.5 meV, which is four spacings of the lower half of the modes. The modes have Bose–Einstein statistics, and the structure is frozen at every temperature. Anharmonicity, the long free paths of sound waves, any electrons' heat and a film's interfaces are left out.", "known_error": "It usually reads low, and it failed its check on films. For about 55 bulk oxide glasses at room temperature, it gave a median 0.8 of the measured value, and 0.65 to 1.1 for eight in ten. About a quarter of those were measured as diffusivities, which we multiplied by our own heat capacities. For 19 oxide and nitride films the median was 0.8 too, but that range was 0.5 to 1.6, and it predicted the changes between one laboratory's films no better than assuming none. In–Zn and In–Ga–Zn oxides read 0.45 to 0.75, and no oxide of Hf or Zr could be checked. Other temperatures are nearly unchecked, and the cold values can be much lower still, as Si₃N₄'s was at 100 K.", "at_300_k_w_per_m_k": 1.2, "along_x_y_and_z_at_300_k_w_per_m_k": [1.1, 1.31, 1.18], "by_temperature_w_per_m_k": {"100 K": 0.505, "150 K": 0.762, "200 K": 0.953, "250 K": 1.09, "300 K": 1.2, "400 K": 1.33, "500 K": 1.41, "600 K": 1.46}}, "dielectric_response": {"method": "Perturbation theory in r²SCAN+rVV10 by our DFT code, on a shifted 2×2×2 mesh, with the ions' part from the harmonic modes at Γ. One soft mode can dominate that part in a cell.", "known_error": "These weren't themselves checked against measurements. In 356 oxide cells both constants were a median 2% above those of a method in VASP, whose static constant erred by about 25% against measured oxides. That one was 1.6 to 1.8 times too high for five of nine films with much La or Zr, and only 0.4 to 0.6 of the four highest measured constants, those of Nb₂O₅, SrTa₂O₆, LaLuO₃ and a bismuth borate.", "electronic_dielectric_constant": 2.59, "static_dielectric_constant": 6.53, "mean_born_charges_e": {"Al": 2.77, "O": -1.74, "Si": 3.16}}, "run_times": ["r²SCAN+rVV10 relaxation, perturbation theory with a field and Allen–Feldman sums in our DFT code (99 atoms): 379 s on 16 vCPUs (AMD EPYC)."]}